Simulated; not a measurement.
{"formula": "Li6CaAmO6", "space_group": "P-31c", "property": "effective masses", "method": {"name": "r²SCAN without spin–orbit coupling or phonons, as the bare bands' conductivity masses, averaged over each edge's carriers at 300 K", "program": "The DFT code and BoltzTraP2 26.3.1", "known_error": "We have no test on magnets or on bands as narrow as its electrons', whose masses depend strongly on the functional, and whose real carriers often hop as small polarons."}, "notes": ["A carrier's mass is the harmonic mean over directions.", "The distance to the next band is the least at one k-point, among the states within 0.1 eV of the edge.", "A density-of-states mass is that of one band with both spins which would hold as many carriers.", "The moments are held in their order, which a real crystal may have lost at 300 K. Another order, even of nearly the same energy, can halve or double a heavy mass.", "In reality an actinide's 5f bands are much changed by spin–orbit coupling and by correlation, which are left out, so the figures for any edge that is made of them are only a rough guide.", "Coordinates of k are in the reciprocal axes of the conventional cell.", "The remaining notes are on the crystal's structure and ground state.", "Nearly all the compounds of Am from which the hull is built are copies of like elements' compounds, so a missing competing phase is likelier than usual.", "A partly filled 5f shell has several states in r²SCAN, and a calculation can end in one that is up to 0.1 eV per atom above the lowest, with another gap and another ranking of the magnetic orders. In our tests against measurement, r²SCAN bound trivalent americium too weakly, by about 0.8 eV for each Am atom, and tetravalent by 0.4. So it can make americium divalent where it really isn't.", "r²SCAN puts the filled 5f levels of americium too high and the empty ones too low, so the real gap may be much wider than r²SCAN's, as it was by 1.5 to 2 eV in our tests of three dioxides.", "With spin–orbit coupling a gap in r²SCAN is usually too narrow, so it needn't be nearer the real one than the gap without.", "r²SCAN can choose the wrong magnetic order, or give one to a crystal that really has none."], "caution": "Some of these results are doubtful; see the notes after them.", "structure": {"cell": {"a": 5.73, "c": 10.74}, "sites": [["Li", "12i", 0.0587, 0.3689, 0.564], ["Ca", "2a", 0, 0, 0.25], ["Am", "2c", "1/3", "2/3", 0.25], ["O", "12i", 0.0457, 0.3499, 0.3827]], "relaxed_in": "r²SCAN", "starting_structure": "a guess, made by putting other elements into another crystal's structure, with its cell estimated from like compounds, by learned potentials and a fit to DFT's volumes"}, "values": {"electron_mass_mₑ": 12, "electron_masses_by_direction_mₑ": {"in the ab plane": 14, "along c": 8.4}, "electron_density_of_states_mass_mₑ": 8.7, "effective_density_of_conduction_states_at_300_K_per_cm3": 6.5e+20, "conduction_bottom_at": "near k = (0.33, 0.33, 0.1)", "distance_to_the_next_conduction_band_of_its_spin_eV": 0.0, "distance_to_the_conduction_bottom_of_the_other_spin_eV": 1.87, "hole_mass_mₑ": 2.8, "hole_masses_by_direction_mₑ": {"in the ab plane": 11, "along c": 1.1}, "hole_density_of_states_mass_mₑ": 2.8, "effective_density_of_valence_states_at_300_K_per_cm3": 1.2e+20, "valence_top_at": "Γ", "distance_to_the_next_valence_band_of_its_spin_eV": 0.24, "distance_to_the_valence_top_of_the_other_spin_eV": 1.82}, "ground_state": {"method": "r²SCAN", "program": "dft", "energy_above_hull_meV_per_atom": 39, "magnetic_order": "ferromagnetic", "kind_of_order_is_decided_in_this_method": false}, "notes_on_the_results": {"notes": ["The gap of these bands, 0.74 eV, is well under HSE06's, 2.42, so their edges may be other states than the real ones, or have other shapes.", "The remaining notes are on the crystal's structure and ground state.", "The ground state's moments on americium are the spins alone, without the orbital moments that spin–orbit coupling brings. The real moments on americium, and their order, may be quite different, or they may vanish.", "The magnetic order is undecided, since the lowest states are too close to rank with confidence.", "The gap depends on the order: in r²SCAN and on the same k-points, another state, with opposed spins and no net moment, has a gap that is 0.17 eV wider."]}, "run_times": {"this_property": ["r²SCAN single point with band energies, 6 runs (28 atoms, 196 k-points, spin-polarised): from 26 s (bands at 1 k-point) to 1.8 min (bands at 320 k-points) on 16 vCPUs, summing to 6.1 min.", "BoltzTraP2, band interpolation and Boltzmann transport (28 atoms, 6 bands, 340 irreducible k-points): 4 s on 4 vCPUs (Intel Xeon).", "Together these used 97 vCPU-minutes."]}}